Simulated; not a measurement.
{"formula": "CaSb10O10S6", "space_group": "C2/c", "property": "orbital make-up of the electronic states", "method": {"name": "r²SCAN, with Löwdin's projections of the states", "program": "our DFT code", "known_error": "In our tests on 61 crystals, our DFT code and VASP agreed within 0.05 eV on a centre and 1 point on a share nine times in ten, but another choice of orbitals often changes a share by 10 to 60% of itself, and typically moves a centre by 0.1 eV, or by 0.3 for an early metal's d and 0.7 for a metal's p."}, "notes": ["Our DFT code projects the states on free atoms' orbitals, made orthogonal by Löwdin's method, and our own script averages over energy, so counts and shares are approximate.", "A shell's centre is the mean energy of the middle 80% of its filled states, over all its element's atoms, and its marks are the means around their 10% and 90% points. Its count includes its share of the bonds, so a formally empty shell has one too.", "What a shell has below the lowest energy that is counted, as in the 2s bands of N, O and F, is left out, so its count can be short.", "Energies are from the valence-band top, and states are counted down to −12 eV, or −17 for Sb 5s. A shell may have gaps between its marks, so its centre is a mean and needn't be a level. Weight in a distant band can pull a mark far out, and the centre too.", "The shares of the highest filled and the lowest empty state are means over any states that are degenerate with them. Those within 0.3 eV can differ, since a flatter band nearby can outweigh that state.", "The rest of the states lies in shells that aren't named, such as most elements' outer s, or in no orbital, as between the atoms. Most metals' empty p shells aren't projected on, so their neighbours' counts and shares take in part of that weight.", "The empty d shell of Ca is projected on for the shares, and not for the counts.", "The d shell of Ca is wide enough to take in part of the neighbours' states, so its weight in the filled states can be too high.", "These states are calculated without spin–orbit coupling, which would split Sb 5p.", "The remaining notes are on the crystal's structure and ground state.", "A crystal with this formula and space group has been made, but this one began from another, predicted structure, and needn't have the same arrangement of atoms.", "The gap in r²SCAN is typically 20 to 30% too narrow, by our tests."], "structure": {"cell": {"a": 26.199, "b": 5.672, "c": 17.343, "beta": 119.65}, "sites": [["Ca", "4e", 0, 0.0353, 0.25], ["Sb", "8f", 0.0557, 0.0708, 0.0893], ["Sb", "8f", 0.0552, 0.487, 0.413], ["Sb", "8f", 0.0937, 0.4047, 0.7484], ["Sb", "8f", 0.1713, 0.0996, 0.4554], ["Sb", "8f", 0.2383, 0.3749, 0.1574], ["O", "8f", 0.0253, 0.3646, 0.1752], ["O", "8f", 0.0284, 0.1621, 0.4866], ["O", "8f", 0.04, 0.1562, 0.6616], ["O", "8f", 0.0612, 0.3021, 0.8236], ["O", "8f", 0.0855, 0.2217, 0.374], ["S", "8f", 0.1659, 0.0386, 0.3096], ["S", "8f", 0.1961, 0.2557, 0.6732], ["S", "8f", 0.2043, 0.4931, 0.9771]], "relaxed_in": "r²SCAN", "starting_structure": "a calculated one from the Alexandria database"}, "values": {"filled_shells": {"Sb 5s": {"electrons_per_atom": 1.6, "centre_eV": -7.08, "lower_mark_eV": -11.0, "upper_mark_eV": -1.1}, "Sb 5p": {"electrons_per_atom": 1.8, "centre_eV": -3.57, "lower_mark_eV": -6.0, "upper_mark_eV": -1.1}, "O 2p": {"electrons_per_atom": 5.0, "centre_eV": -3.72, "lower_mark_eV": -7.2, "upper_mark_eV": -1.7}, "S 3p": {"electrons_per_atom": 4.6, "centre_eV": -2.06, "lower_mark_eV": -5.3, "upper_mark_eV": -0.4}}, "shares_within_0.3_eV_of_the_valence_band_top_percent": {"S 3p": 68, "Sb 5s": 13, "Sb 5p": 10, "O 2p": 7, "the rest": 2}, "shares_within_0.3_eV_of_the_conduction_band_bottom_percent": {"Sb 5p": 64, "S 3p": 15, "O 2p": 5, "Sb 5s": 3, "the rest": 12}, "shares_of_the_highest_filled_state_percent": {"S 3p": 66, "Sb 5s": 17, "Sb 5p": 9, "O 2p": 7, "the rest": 2}, "shares_of_the_lowest_empty_state_percent": {"Sb 5p": 71, "S 3p": 9, "O 2p": 6, "Sb 5s": 2, "Ca 3d": 1, "the rest": 12}}, "ground_state": {"method": "r²SCAN", "program": "our DFT code", "energy_above_hull_meV_per_atom": 0, "magnetic_order": "none"}, "run_times": {"this_property": ["Our DFT code, r²SCAN single point with density of states, 2 runs (54 atoms, 5×5×5 k-mesh, 11×11×11 k-mesh for the density of states): 39 to 40 min each on 16 vCPUs (Intel Xeon).", "Of these, the runs added for the analysis of the shells (methods run: r²SCAN) used 10 vCPU-hours.", "Of these, the runs added for the analysis of the band edges (methods run: r²SCAN) used 11 vCPU-hours.", "A calculation may also rest on runs that weren't added for it."]}}